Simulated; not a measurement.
{"fragment": "NiCp(NO)", "formula": "NiC5H5NO", "covered_by": "I*, 5 in the cell, or 4.3 a nm²", "abbreviations": {"Cp": "cyclopentadienyl, C5H5"}, "face": "NiSi(111)", "about": "Part of a network of reactions for the thermal atomic layer deposition of NiSi on itself. The slab was cut from the crystal at rev-vdW-DF2's lattice (a = 5.156, b = 3.364, c = 5.600 Å), and is 8.2 Å thick, with its lowest 57% of atoms held and Ni and Si outermost. In rev-vdW-DF2 it had the lowest surface energy, by only 1 to 3%, of 39 endings of 9 low-index faces that aren't polar, each in its smallest cell, at chemical potentials midway between those of the film's equilibria with its two neighbouring solids. In rev-vdW-DF2's tests of this slab with Cl, CO and an adatom, a finer k-mesh than the energies' moved an energy of adsorption by up to 0.01 eV (0.8%), a wider cell (where the site was the same) by 0.009 eV (0.7%), and more held layers by 0.03 eV (2.3%), where the percentages are of those energies' mean size.", "method": "Plane-wave PAW DFT in our DFT code. rev-vdW-DF2 made the structures and vibrations, from starts that learned potentials proposed, and r²SCAN+rVV10, optB88-vdW and RPBE are single points on those structures. optB88-vdW is close kin to rev-vdW-DF2, so their agreement shows little. RPBE has no dispersion, so it binds large fragments too weakly, to the slab and to each other. A star marks what is adsorbed. Energies are electronic, with no zero-point energy unless they say so. PET-MAD ran with D3 dispersion. The slab is Ni42Si48, with its lowest 51 atoms held, in a cell of 1.16 nm² by 27.5 Å, with a dipole correction. Its k-mesh is 2×2 shifted for structures and 3×3 shifted for energies, which are extrapolated from a Gaussian smearing of 0.2 eV. Each energy had a search for lower electronic states. rev-vdW-DF2's also tested for a magnet, and the other methods have spin only where it found one. In a bond or a structure the slab's atoms are marked (s) and the layer's (l), and z is from the slab's highest atom under the layer alone. Atoms count as bonded within 1.22 times the sum of their covalent radii plus 0.1 Å, and hollows of different stacking aren't told apart. Wavenumbers are with the slab held still, so by the reduced mass the stretch of a bond to one of its atoms is too low, by up to about half where that atom is much the lighter. The layer is held still too, so the stretch of a heavy atom's bond to one of its light atoms can be several times too low. The layer's copies are spectators, and whatever the equation names is added to them. Every structure has that same count, which stay whole on the slab but are arranged anew, and its energy is taken against the layer alone, as its own search arranged it, which needn't be the lowest way. What is added can squeeze the spectators into the rest of a small cell, which can cost more than on a wide face at this coverage. Only a metal atom that is added, bare or in a complex, may bond to spectators, and not if one of its ligands is their like. Any other bond to one counts as another species, and so as another step. Whether such a layer would form, or last at a process's temperature, isn't tested here.", "the_layer_alone_in_rev-vdW-DF2": {"copies_by_their_bonds": {"I to 1 Ni and 1 Si": 3, "I to 1 Si": 2}}, "known_errors": ["Against 9 binding energies of H, O and small molecules on Ru, Rh and Ir, derived from measurements, the mean absolute error was 0.33 eV (29% of the mean size) in rev-vdW-DF2, 0.49 (43%) in r²SCAN+rVV10, 0.33 (29%) in optB88-vdW and 0.29 (25%) in RPBE. In rev-vdW-DF2, all of them were too strong. RPBE's error is mostly that of NH₃ and two alkanes, which it binds too weakly or not at all. In rev-vdW-DF2, 7 differences between them of over 0.2 eV (0.61 on average) were 25% off, and 100% had the right sign. So rev-vdW-DF2 missed our pass mark (0.2 eV and 25%, with differences under 50% off and 85% right in sign). Trends between faces are barely tested. No measured case had a halogen, a precursor or a large ligand, or was on Mo or a compound.", "In all 26 whole reactions that were checked against tabulated enthalpies (of metal halides, carbonyls and RuO₄), all four methods put the way from the gaseous precursor to the film too far uphill, by a mean 1.6 to 1.9 eV a molecule (47% to 57% of the mean size). Their spread doesn't show this error, and how it's shared among the steps is unknown.", "That check is of clean faces. Among spectators only two values were checked, water's binding among O on Ru and CO's barrier to burning among O on Rh (with 0.44 of a layer, against the measured 0.5), and the mean absolute error was 0.18 eV (20% of the mean size) in rev-vdW-DF2, 0.33 (37%) in r²SCAN+rVV10, 0.18 (21%) in optB88-vdW and 0.27 (30%) in RPBE. These are too few for a pass.", "A lower arrangement may exist. A fragment that is no step's reactant has seldom had such a start.", "Of 161 random states and tops on covered faces, a search twice as long from another seed found one lower by over 0.1 eV for 29 (18%), by 1.12 eV at most, and only a higher one for 25. It found one for 1 of the 2 that had none.", "In 14 random cases with no spin in the narrower cells, VASP's r²SCAN+rVV10 gave the saddles' heights over their two ends within 0.008 eV of this program's on average (1.0% of their mean size), and 0.04 eV at worst."], "search": "The learned potential PET-MAD relaxed 56 starts, and then 32 changes to the lowest. The starts brought the free molecule down onto the layer or into a hole in it, or took its poses from the clean face, so a lower form may lie behind a barrier. Another learned potential relaxed the lowest again. DFT relaxed 6 of the proposed structures.", "reaction": "NiCp(NO)(g) → NiCp(NO)*", "its_energy_eV": {"covered": {"rev-vdW-DF2": -2.08, "r²SCAN+rVV10": -2.4, "optB88-vdW": -2.23, "RPBE": 0.03, "range": "2.43 eV, 144% of their mean size (0.32 eV without RPBE)", "signs": "too near zero to tell"}, "clean": {"rev-vdW-DF2": -2.77, "r²SCAN+rVV10": -3.27, "optB88-vdW": -2.86, "RPBE": -1.33}}, "rise_from_the_clean_face_eV": {"rev-vdW-DF2": 0.69, "r²SCAN+rVV10": 0.87, "optB88-vdW": 0.63, "RPBE": 1.36, "range": "0.73 eV, 82% of their mean size (0.24 eV without RPBE)", "signs": "agree"}, "entrance": "PET-MAD pressed the molecule through the layer onto the slab and lifted it off in several ways, and DFT relaxed only the highest point of the lowest one or two, with the height of its centre held and springs that keep its bonds from stretching far, which can raise it. A point whose layer then moved by over 0.8 Å is passed over, so the easiest way in may be lower. It lay 2.8 Å from the slab, and at -0.23 eV against the free molecule in rev-vdW-DF2. So no clear barrier over the gas was seen, but the potential may hide one further in. The layer moved by up to 0.4 Å in that relaxation, so a point further in may lie higher.", "in_rev-vdW-DF2": {"bonded": "Ni to 1 Ni and 2 Si; N to 2 Si; O to 1 Ni and 1 Si", "bonded_on_the_clean_face": "Ni to 1 Ni and 2 Si; N to 2 Si; O to 1 Si", "bonds_to_the_slab_Å": {"Ni1–Si(s)": [2.32, 2.56], "Ni1–Ni(s)": [2.67], "N12–Si(s)": [1.81, 1.83], "O13–Si(s)": [1.8], "O13–Ni(s)": [2.16]}, "own_bonds_Å": {"Ni1–C2": 2.14, "Ni1–C4": 2.15, "C2–C4": 1.42, "Ni1–C6": 2.13, "C4–C6": 1.43, "Ni1–C8": 2.07, "C6–C8": 1.42, "Ni1–C10": 2.06, "C2–C10": 1.43, "C8–C10": 1.45, "Ni1–N12": 2.04, "N12–O13": 1.52}, "bader_charge_e": -1.96, "bader_charges_e": {"Ni1": 0.34, "C2": -0.09, "C4": -0.09, "C6": -0.09, "C8": -0.1, "C10": -0.12, "N12": -1.28, "O13": -0.94}, "work_function_eV": {"the_layer_alone": 4.87, "with_it": 4.66}, "wavenumbers_cm-1": "64 74 94 124 128 142 246 284 305 360 379 424 462 556 568 611 667 791 807 809 811 846 894 904 979 1001 1034 1039 1105 1240 1316 1323 1391 1415 3123 3133 3142 3147 3157", "to_the_nearest_spectators_Å": ["H11–I(l) 2.94", "H9–I(l) 3.08", "H5–I(l) 3.14"], "structure_Å": "Ni1 0.00 0.00 1.58; C2 0.72 -1.28 3.15; H3 1.03 -2.31 3.02; C4 -0.59 -0.83 3.48; H5 -1.46 -1.46 3.63; C6 -0.59 0.61 3.54; H7 -1.45 1.24 3.75; C8 0.71 1.05 3.21; H9 1.05 2.09 3.18; C10 1.53 -0.12 2.96; H11 2.59 -0.11 2.70; N12 -1.60 -0.50 0.42; O13 -2.92 -1.19 0.67; Si(s) -0.36 -1.47 -0.48; Ni(s) 1.74 -0.74 -0.29; Si(s) 0.96 1.42 0.01; Si(s) -1.93 1.01 -0.55; Si(s) -3.26 -2.58 -0.43; Ni(s) -4.29 -0.04 -0.54; I(l) 5.20 -1.40 2.31; I(l) 2.65 4.44 2.00; I(l) -1.64 -4.27 2.24"}, "run_times": ["a search for a fragment's layers with the learned potential PET-MAD (102 atoms): 2,554 s on 16 vCPUs (AMD EPYC).", "anneals by molecular dynamics, and relaxations with a learned potential, and not DFT (95 atoms): 76 s on one shared H100.", "relaxations with a learned potential, and not DFT, 2 runs (95 to 108 atoms): 1 to 2 s each on one shared H100.", "rev-vdW-DF2 relaxation of a slab in our DFT code, 11 runs (95 to 108 atoms): 56 to 785 s each on 16 vCPUs (AMD EPYC, Intel Xeon).", "rev-vdW-DF2 single point on a slab in our DFT code, with a search for lower electronic states, 6 runs (95 to 108 atoms): 62 to 1,184 s each on 16 vCPUs (AMD EPYC, Intel Xeon).", "a search for a fragment's poses with the learned potential PET-MAD (103 atoms): 1,452 s on 16 vCPUs (AMD EPYC).", "a search for a fragment's poses among spectators with the learned potential PET-MAD (108 atoms): 1,191 s on 16 vCPUs (Intel Xeon).", "r²SCAN+rVV10 single point on a slab in our DFT code, with a search for lower electronic states, 3 runs (95 to 108 atoms): 143 to 222 s each on 16 vCPUs (AMD EPYC).", "optB88-vdW single point on a slab in our DFT code, with a search for lower electronic states, 3 runs (95 to 108 atoms): 95 to 193 s each on 16 vCPUs (AMD EPYC, Intel Xeon).", "RPBE single point on a slab in our DFT code, with a search for lower electronic states, 3 runs (95 to 108 atoms): 52 to 214 s each on 16 vCPUs (AMD EPYC, Intel Xeon).", "rev-vdW-DF2 force constants of an adsorbate by finite differences in our DFT code, 3 runs (108 atoms): 544 to 569 s each on 16 vCPUs (AMD EPYC).", "rev-vdW-DF2 relaxation with a molecule's height held in our DFT code, with the learned potential PET-MAD choosing the steps, 2 runs (108 atoms): 244 to 664 s each on 16 vCPUs (AMD EPYC, Intel Xeon)."]}